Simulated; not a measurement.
{"formula": "Ba2AuSe", "space_group": "Cmcm", "property": "relaxed structure and formation energy", "method": {"name": "r²SCAN+rVV10", "program": "dft"}, "notes": ["A learned potential took the relaxation's first steps, and DFT finished it. No distortion of lower symmetry was looked for, except any that an order of spins or orbitals brings, so the crystal may be unstable against one.", "The values with spin–orbit coupling rest on a further run, with no atom moved. All the others leave it out.", "The hull is built from a list of measured and predicted phases of these elements, in the same method. Most of those were relaxed by a learned potential and then loosely by DFT, which in a few left the potential's cell as it was.", "In our tests the cohesive energies of 22 transition metals missed by 0.4 eV per atom on average, and a compound carries its elements' errors in proportion.", "The states at the Fermi level are averaged over about 0.1 eV.", "A label such as Ba1 counts that element's sites, in the structure's order.", "The formation energy is relative to bcc Ba, fcc Au and trigonal Se.", "Our list of phases has no other structure of this formula, so none was compared."], "values": {"formation_energy_eV_per_atom": -1.519, "energy_above_hull_meV_per_atom": 56, "cohesive_energy_eV_per_atom": 4.26, "band_gap_eV": 0.0, "states_at_fermi_level_per_eV_per_atom": 0.66, "unenhanced_sommerfeld_coefficient_mJ_per_K2_per_mol_of_atoms": 1.55, "density_g_per_cm3": 6.56, "volume_Å3_per_atom": 34.84, "magnetic_order": "none", "formation_energy_with_spin_orbit_eV_per_atom": -1.518, "band_gap_with_spin_orbit_eV": 0.0, "states_at_fermi_level_with_spin_orbit_per_eV_per_atom": 0.54, "dimensions_of_bonding": 3, "is_polar": false, "nearest_neighbours_Å": {"Au–Au": 3.05, "Ba–Se": 3.23}, "neighbours": {"Ba1": "1 Se at 3.23 Å and 6 Au (4 at 3.36 and 2 at 3.44 Å)", "Ba2": "5 Se (1 at 3.25 and 4 at 3.30 Å) and 1 Au at 3.78 Å", "Au": "2 Au at 3.05 Å (103° apart) and 7 Ba (4 at 3.36, 2 at 3.44 and 1 at 3.78 Å)", "Se": "6 Ba (1 at 3.23, 1 at 3.25 and 4 at 3.30 Å) [SeBa₆ octahedron]"}, "lowest_mixture_of_other_formulas": [{"formula": "BaAu", "space_group": "Pnma", "share_of_atoms": 0.5, "formation_energy_eV_per_atom": -0.756, "structure_is_from": "the Materials Project"}, {"formula": "BaSe", "space_group": "Fm-3m", "share_of_atoms": 0.5, "formation_energy_eV_per_atom": -2.395, "structure_is_from": "the Materials Project"}], "energy_above_that_mixture_meV_per_atom": 56}, "structure": {"cell": {"a": 4.559, "b": 25.678, "c": 4.761}, "sites": [["Ba", "4c", 0, 0.0632, 0.25], ["Ba", "4c", 0, 0.3157, 0.25], ["Au", "4c", 0, 0.4629, 0.25], ["Se", "4c", 0, 0.1891, 0.25]], "relaxed_in": "r²SCAN+rVV10", "before_relaxation": {"source": "a calculated one from the Alexandria database", "space_group": "Cmcm", "cell": {"a": 4.628, "b": 26.149, "c": 4.824}, "sites": [["Ba", "4c", 0, 0.0637, 0.25], ["Ba", "4c", 0, 0.3144, 0.25], ["Au", "4c", 0, 0.4617, 0.25], ["Se", "4c", 0, 0.189, 0.25]]}}, "notes_on_the_results": {"notes": ["Through its 1 Se, Ba1 shares corners with 5 Ba (Ba–Se–Ba 88 to 180°). Through its 5 Se, Ba2 shares edges with 8 Ba, and corners with 9 Ba (Ba–Se–Ba 88 to 180°). That count leaves out Au.", "No moments survive from a start with parallel spins."], "on_the_method": {"known_error": "On compounds with a large volume per atom in our tests, it missed measured formation enthalpies by 0.06 eV per atom and volumes by 1.7% on average. Its competing phases and elements may have used any of our builds. Put on one zero, their energies agreed within 0.13 meV per atom in nine of ten, but about one magnetic run in fifty ended in another state."}}, "run_times": {"relaxation_and_ground_state": ["The learned potential PET-MAD, first guess at the structure, which DFT may not use (8 atoms): 19 s on 4 vCPUs (AMD EPYC).", "r²SCAN+rVV10 single point, 3 runs (8 atoms): from 9 s (30 k-points, spin-polarised) to 26 s (120 k-points, spin-polarised, light settings) on 4 vCPUs (AMD EPYC), summing to 50 s.", "r²SCAN+rVV10 single point (8 atoms, 432 k-points): 10 s on 16 vCPUs (AMD EPYC).", "r²SCAN+rVV10 relaxation (8 atoms, 160 k-points, 5 steps): 12 s on 16 vCPUs (AMD EPYC).", "r²SCAN+rVV10 single point with band energies (8 atoms, 160 k-points, bands at 166 k-points): 12 s on 16 vCPUs (AMD EPYC).", "r²SCAN+rVV10 single point with density of states (8 atoms, 100 k-points, 800-point k-mesh for the density of states): 11 s on 16 vCPUs (AMD EPYC).", "r²SCAN+rVV10+SOC single point with density of states (8 atoms, 100 k-points, 800-point k-mesh for the density of states): 39 s on 16 vCPUs (AMD EPYC).", "Together these used 27 vCPU-minutes."]}}